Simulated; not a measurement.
{"formula": "Y2PdZn3Al4", "space_group": "P-4m2", "property": "Bader charges", "method": {"name": "r²SCAN, with Bader's analysis of the density", "program": "our DFT code", "known_error": "In our tests on over 100 crystals, our DFT code's and VASP's mean charges of an element differed by 0.01 e in the median, and by about 0.3 e at most, in perchlorates, where our DFT code's match a calculation with all the electrons."}, "notes": ["Sites are numbered by element in the order of the structure's list, and are given only where an element's atoms differ by 0.05 e or more.", "A Bader charge is not an oxidation state: in a salt it's usually smaller, and in an alloy it also counts how the atoms share the space.", "Our own script averages the atoms' charges, and gives any maximum of the density on a bond between two like atoms of a non-metal or metalloid to those atoms.", "Electrons between the atoms, as in an electride, count as an atom's unless the density has a maximum there."], "structure": {"cell": {"a": 4.137, "c": 10.667}, "sites": [["Y", "2g", 0, 0.5, 0.2495], ["Pd", "1a", 0, 0, 0], ["Zn", "1b", 0.5, 0.5, 0], ["Zn", "2g", 0, 0.5, 0.6412], ["Al", "1c", 0.5, 0.5, 0.5], ["Al", "1d", 0, 0, 0.5], ["Al", "2g", 0, 0.5, 0.8698]], "relaxed_in": "r²SCAN", "starting_structure": "a calculated one from the Alexandria database"}, "values": {"mean_charges_e": {"Y": 1.65, "Pd": -2.08, "Zn": -1.67, "Al": 0.95}, "charges_of_unlike_sites_e": {"Zn1": -0.93, "Zn2": -2.04, "Al1": 0.81, "Al2": 0.79, "Al3": 1.09}, "mean_basin_volumes_Å3": {"Y": 16.7, "Pd": 26.9, "Zn": 24.0, "Al": 12.6}}, "ground_state": {"method": "r²SCAN", "program": "our DFT code", "energy_above_hull_meV_per_atom": 48, "magnetic_order": "none"}, "run_times": {"this_property": ["Our DFT code, r²SCAN single point with Bader charges (10 atoms, 486 k-points): 42 s on 4 vCPUs (AMD EPYC)."]}}